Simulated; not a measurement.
{"formula": "BiInTaO6", "space_group": "P4_2nm", "property": "surface energy and work function", "of": {"face": "(1 1 0)", "termination": "O, with 2 O at 0.16 Å beneath it as cut"}, "method": {"name": "r²SCAN on a slab", "program": "dft", "known_error": "In our r²SCAN tests, work functions were 0.2 eV too low on average and up to 0.7 (37 faces of 16 crystals), and five elements' mean surface energies within 21% of measurement; compounds' are untested."}, "notes": ["The surface stress is rough: in our test on one face of a metal, it went from 0.8 to 1.9 N/m with the mesh and the thickness.", "The cut breaks 2.9 Bi–O (2.20 Å), 2.9 In–O (2.13 Å) and 2.9 Ta–O (2.00 Å) bonds per nm², for the two new faces together.", "The slab is bare and stoichiometric. A learned potential (PET-OMat) chose its cut and starting positions, from which r²SCAN relaxed it, with its middle held. A reconstruction may have been missed, and no other thickness was tried.", "The values leave out spin–orbit coupling."], "caution": "The crystal's structure or ground state is in some doubt; see the notes after the results.", "values": {"surface_energy_J_per_m2": 0.61, "work_function_eV": 6.11, "tensile_surface_stress_averaged_over_directions_N_per_m": 1.1, "outer_atoms_move_out_from_slab_middle_A": {"O": -0.07}}, "structure": {"cell": {"a": 4.886, "c": 9.988}, "sites": [["Bi", "2a", 0, 0, 0], ["In", "2a", 0, 0, 0.3275], ["Ta", "2a", 0, 0, 0.667], ["O", "4c", 0.1814, 0.1814, 0.5045], ["O", "4c", 0.1923, 0.1923, 0.8088], ["O", "4c", 0.2103, 0.2103, 0.1648]], "relaxed_in": "r²SCAN", "starting_structure": "a calculated one from the Alexandria database", "slab": {"atoms": 54, "thickness_A": 10.4, "surface_cell": {"a": 6.91, "b": 9.99, "gamma": 90.0}}}, "ground_state": {"method": "r²SCAN", "program": "dft", "energy_above_hull_meV_per_atom": 99, "magnetic_order": "none"}, "notes_on_the_results": {"notes": ["The remaining notes are on the crystal's structure and ground state.", "By the formula's charges, its Bi has a partly filled s shell, so in the real crystal those ions may split into two valences and open a gap. In our tests BaBiO₃, SrBiO₃ and BiO₂ were metals with one Bi site, but had gaps in lower forms with two."]}, "run_times": {"this_property": ["The learned potential PET-OMat, first guess at the structure, which DFT may not use (18 atoms): 6 s on 4 vCPUs (AMD EPYC).", "The learned potential PET-OMat, screening and relaxations of candidate slabs, 3 runs (at most 112 atoms): from 2.2 min (1 face) to 7.9 min (13 faces) on 16 vCPUs (AMD EPYC), summing to 12 min.", "r²SCAN relaxation in a fixed cell, 3 runs (cell with vacuum): from 50 s (54 atoms, 24 k-points, 8 steps) to 92 s (54 atoms, 32 k-points, 7 steps) on 16 vCPUs, summing to 3.3 min.", "r²SCAN single point, 6 runs: from 28 s (18 atoms, 1,008 k-points) to 2.5 min (54 atoms, 72 k-points, cell with vacuum) on 16 vCPUs, summing to 5.5 min.", "Together these used 5.7 vCPU-hours.", "These runs were for 3 cuts of its faces together."]}}